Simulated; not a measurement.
{"formula": "CaZnFe(AsO4)2(O2)", "space_group": "P-1", "property": "surface energy and band edges", "of": {"face": "(1 1 2)", "terminations": ["Ca, with O at 0.35 Å beneath it as cut", "O, with O at 0.48 Å beneath it as cut"]}, "method": {"name": "r²SCAN+U (U = 2.5 eV on Fe) on a slab", "program": "dft"}, "notes": ["The cut isn't flat, but goes round some atoms.", "The cut breaks 5.2 Ca–O (2.27 to 2.61 Å), 3.5 As–O (1.75 Å), 1.7 Fe–O (2.21 Å) and 1.7 Zn–O (2.23 Å) bonds per nm², for the two new faces together.", "The slab's two sides differ, so its energy and stress are their means, and any pair of numbers is in the order of the terminations.", "With a U, the d or f electrons at a face may have several states, and no other was sought.", "The slab is bare and stoichiometric. A learned potential (PET-OMat) chose its cut.", "The remaining notes are on the crystal's structure and ground state.", "In our tests on oxides, the gap in r²SCAN with a U missed measured ones by 0.5 eV on average, and was about as often too wide as too narrow.", "r²SCAN+U can choose the wrong magnetic order, or give one to a crystal that really has none."], "caution": "Some of these results are doubtful; see the notes after them.", "structure": {"cell": {"a": 5.202, "b": 5.258, "c": 7.41, "alpha": 73.66, "beta": 73.82, "gamma": 76.55}, "sites": [["Ca", "1a", 0, 0, 0], ["Zn", "1g", 0, 0.5, 0.5], ["Fe", "1f", 0.5, 0, 0.5], ["As", "2i", 0.4374, 0.4203, 0.7889], ["O", "2i", 0.0841, 0.0845, 0.4536], ["O", "2i", 0.2214, 0.665, 0.2491], ["O", "2i", 0.277, 0.2735, 1.0037], ["O", "2i", 0.3375, 0.3105, 0.6211], ["O", "2i", 0.3474, 0.7618, 0.7443]], "relaxed_in": "r²SCAN+U (U = 2.5 eV on Fe)", "starting_structure": "a calculated one from the Alexandria database", "slab": {"atoms": 180, "thickness_A": 19.2, "surface_cell": {"a": 8.88, "b": 12.96, "gamma": 89.6}}}, "values": {"mean_surface_energy_J_per_m2": null, "ionisation_energy_eV": null, "electron_affinity_eV": null}, "ground_state": {"method": "r²SCAN+U", "program": "dft", "energy_above_hull_meV_per_atom": 88, "magnetic_order": "antiferromagnetic"}, "notes_on_the_results": {"notes": ["As cut, the slab has an electric field inside, from a polar cut or from charge that passes between its sides, and it wasn't relaxed. Another termination of this face needn't have one. Such a field tilts a slab's levels, and makes its energy depend on its thickness. So its figures are unreliable, and none is given as a value."], "on_the_method": {"known_error": "None applies, since it gives no value."}}, "run_times": {"this_property": ["The learned potential PET-OMat, first guess at the structure, which DFT may not use (30 atoms): 10 s on 4 vCPUs (AMD EPYC).", "The learned potential PET-OMat, screening and relaxations of candidate slabs, 6 runs: from 13 s (at most 96 atoms) to 11 min (at most 200 atoms, 4 faces) on 16 vCPUs, summing to 35 min.", "r²SCAN+U single point, 16 runs (spin-polarised): from 20 s (30 atoms, 90 k-points) to 12 min (180 atoms, 12 k-points, cell with vacuum) on 16 vCPUs, summing to 63 min.", "r²SCAN+U single point, 2 runs (spin-polarised, cell with vacuum): 30 min (150 atoms, 44 k-points) and 66 min (180 atoms, 35 k-points) on 32 vCPUs (Intel Xeon).", "r²SCAN+U relaxation in a fixed cell, 6 runs (spin-polarised, cell with vacuum): from 69 s (60 atoms, 15 k-points, 7 steps) to 8.9 min (150 atoms, 10 k-points, 8 steps) on 16 vCPUs, summing to 31 min.", "r²SCAN+U single point with band energies, 5 runs (spin-polarised): from 16 s (30 atoms, 24 k-points, bands at 1 k-point) to 13 min (180 atoms, 12 k-points, bands at 17 k-points, cell with vacuum) on 16 vCPUs, summing to 26 min.", "HSE06 single point with band energies (30 atoms, 24 k-points, bands at 4 k-points, spin-polarised): 60 s on 16 vCPUs (AMD EPYC).", "HSE06 single point, 3 runs (spin-polarised, cell with vacuum): from 7.7 min (60 atoms, 8 k-points) to 45 min (90 atoms, 8 k-points) on 16 vCPUs, summing to 76 min.", "Together these used 113 vCPU-hours.", "These runs were for 4 cuts of its faces together."]}}